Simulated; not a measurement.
{"formula": "Ag2HgGeTe2S2", "space_group": "C2", "property": "point defect", "of": {"defect": "Te vacancy"}, "method": {"name": "HSE06 supercell at one k-point, with the atoms held where r²SCAN+rVV10 left them after a search in PBEsol, and corrected for its size", "program": "VASP 6.6.1, with our DFT code for the band gap and the permittivities, and pydefect 0.10.1 for the correction", "known_error": "Seven anion vacancies' levels were 0.5 eV from measured ones on average."}, "notes": ["Charges from +2 to 0 were calculated, in a supercell of 48 atoms whose images lie 11.2 Å apart. There, at one mean-value k-point, away from Γ, VASP relaxed seven defect structures with PBEsol, and then, with r²SCAN+rVV10, the best at each charge that the defect held. A relaxation stops, often at its first step in the second functional, once it is predicted to gain under 4 meV more in the first or 8 meV in the second, and that gain is counted. One that runs out of steps may have up to 50 meV left. The size correction (after Kumagai and Oba) uses a static permittivity of 12.4 to 16.5 by axis, from our DFT code's perturbation theory with r²SCAN. That functional gives this crystal a direct gap of only 0.45 eV, so the permittivity is a rough one, from a coarse k-mesh that avoids the points of high symmetry.", "The remaining notes are on the crystal's structure and ground state.", "r²SCAN+rVV10 puts Cu's and Ag's filled d levels too high, so such a compound's gap is typically 0.6 to 1.1 eV too narrow, and can close.", "With spin–orbit coupling a gap in r²SCAN+rVV10 is usually too narrow, so it needn't be nearer the real one than the gap without."], "caution": "Some of these results are doubtful; see the notes after them.", "values": {"host_band_gap_eV": 0.86}, "structure": {"cell": {"a": 13.286, "b": 5.929, "c": 5.912, "beta": 114.69}, "sites": [["Ag", "4c", 0.245, 0, 0.3191], ["Hg", "2a", 0, 0.4226, 0], ["Ge", "2b", 0, 0.9197, 0.5], ["Te", "4c", 0.139, 0.1829, 0.8427], ["S", "4c", 0.1063, 0.7268, 0.3582]], "relaxed_in": "r²SCAN+rVV10", "starting_structure": "a calculated one from the Open Quantum Materials Database"}, "ground_state": {"method": "r²SCAN+rVV10", "program": "our DFT code", "energy_above_hull_meV_per_atom": 47, "magnetic_order": "none"}, "notes_on_the_results": {"notes": ["VASP then ran HSE06 on two of the defect's structures and on the perfect cell, with the atoms held. Those are the states that were stable in r²SCAN or might become so, and the hybrid hasn't tested any other charge. The valence-band top is the perfect cell's highest level, moved by r²SCAN's step from its k-point to the true top, and the gap of 0.9 eV is HSE06's by our DFT code. These values leave out spin–orbit coupling, which narrows the ground state's gap by 0.11 eV.", "The study in r²SCAN has these doubts. A separate search, for the crystal's doping limits, found this defect lower, with a formation energy at the valence-band top of 2.71 eV at a charge of −2. So which charges are stable isn't settled, nor is any level or energy that this undercuts. The hybrid ran only on its structures, so a level beside a charge of −2 isn't settled here either.", "As the Fermi level rises through the gap, the defect's charge seems to go from +2 to 0. (+2/0) isn't settled: at a charge of +1, not every starting structure settled in the search for a distortion that traps its electron. Whatever that state's energy, the charges +2 and 0 cross 0.33 eV above the valence-band top and 0.53 eV below the conduction-band bottom. The charge of 0 may not be stable at all, since the state at a charge of +1 may lie lower. No negative state was found to be stable in the gap.", "Counting from the valence-band top, the study from r²SCAN+rVV10's energies, in the same gap, has (+2/0) unsettled at 0.28 eV.", "At a charge of +2, its nearest Ge (at first 2.61 Å away) moves about 0.75 Å outwards, its nearest Hg (at first 2.78 Å away) moves about 0.8 Å outwards, and its 2 nearest Ag (at first 2.79 to 2.84 Å away) move by 0.2 to 0.7 Å outwards. At a charge of 0, its nearest Ge (at first 2.61 Å away) moves about 0.55 Å inwards, its nearest Hg (at first 2.78 Å away) moves about 0.8 Å outwards, and its 2 nearest Ag (at first 2.79 to 2.84 Å away) move by up to 0.7 Å outwards.", "No run was made at a negative charge, since the search stops where PBEsol shows no level of the defect's own for more electrons, so such a state isn't ruled out. Not every starting structure settled in the search for a distortion that traps an electron at a charge of +2, so a lower state at a charge of +1 may have been missed."]}, "run_times": {"this_property": ["Our DFT code, r²SCAN single point, 2 runs (8 atoms): 6 s (48 k-points) and 11 s (200 k-points) on 4 vCPUs.", "Our DFT code, r²SCAN single point with band energies, 4 runs (8 atoms): from 11 s (120 k-points, bands at 10 k-points) to 35 s (120 k-points, bands at 179 k-points) on 4 vCPUs (Intel Xeon), summing to 83 s.", "Our DFT code, HSE06 single point with band energies (8 atoms, 75 k-points, bands at 3 k-points): 81 s on 16 vCPUs (AMD EPYC).", "Our DFT code, HSE06 single point (8 atoms, 75 k-points): 70 s on 16 vCPUs (AMD EPYC).", "Our DFT code, r²SCAN DFPT permittivity and Born charges with their ground state (8 atoms, 42 k-points): 4.3 min on 4 vCPUs (Intel Xeon 6975P-C).", "Our DFT code, r²SCAN DFPT Γ-point phonons with their ground state (8 atoms, 42 k-points): 33 min on 4 vCPUs (Intel Xeon 6975P-C).", "pydefect, finite-size charge corrections, 10 runs: 2 to 3 s each on 4 vCPUs, summing to 22 s.", "Its runs, timed or not, include those on the perfect crystal, and the semilocal search for the defect's structures."]}}